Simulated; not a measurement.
{"material": "amorphous SiO₂/largely crystalline HfO₂ with an oxide layer of 75% Ba and 25% Po", "family": "dipole layers between amorphous silica and largely crystalline hafnia", "design": {"dopant": "Ba", "codopant": "Po", "share": 25}, "added_cations_1e14_per_cm2": {"Ba": 5.44, "Po": 1.81}, "method": "Learned potentials made this structure. NEP89 quenched the two films, and PET-MAD relaxed them, and then, with every mass set to 25 u, melted the middle of the stack at 5000 K, held it at 3200 K for 4.5 ps, cooled it to 1400 K in 9 ps and then to 100 K, and relaxed it. r²SCAN at 500 eV (PAW, Γ point, dipole correction) then relaxed it for up to 12 steps, towards 0.12 eV/Å. Atoms tagged 0 stayed where the potentials put them, and those tagged 2 moved as one body. The undoped stacks' and crystalline oxides' values were calculated beforehand in the DFT code, with the same PAW files. A threshold shift is the vacuum step of a blank, which is the same stack with a layer of HfO₂, less this stack's.", "check_against_measurements": "This method missed its check: for six elements, differences between mean shifts were 0.32 V off, where 0.25 was allowed and predicting no change gives 0.44. That supports a large change's direction, and not its size. The other quantities are unchecked. No measured shift was compared for Ba. No measured shift was compared for Po.", "limits": "There is no silicon channel, gate metal or fixed charge, and the layer was put at the interface by hand. The potentials have no explicit long-range electrostatics. PET-MAD's energies favour large dipoles more than r²SCAN's do, so it probably exaggerates differences between layers. The slab's free faces can set its gap. The melt's height is fixed by an assumed volume for each oxide, which the added thickness mostly repeats.", "note": "This is one small glass. Its step scatters from glass to glass by 0.6 to 1.2 V, depending on the layer, so only the mean of many is a prediction. A state's shares are as the DFT code divides it among the atoms, and another division would give other shares.", "zero_of_the_shifts": "The blank only adds HfO₂ to HfO₂, which should shift nothing, yet its vacuum step lies 0.26 ± 0.05 V from that of the stack with no layer, for an unknown cause. So the zero of these shifts is unsure by about that much, and those from the blank were mostly more negative than the measured ones.", "threshold_shift_of_all_cells_V": {"mean": -1.208, "standard_error": 0.083, "cells": 128, "mean_from_the_stack_with_no_layer": -0.944}, "r2SCAN": {"vacuum_step_hafnia_less_silica_eV": -0.196, "slab_gap_eV": 3.668, "highest_filled_state_shares": {"O": 0.95, "Si": 0.0, "Hf": 0.05, "Ba": 0.0, "Po": 0.0}, "lowest_empty_state_shares": {"O": 0.5, "Si": 0.04, "Hf": 0.02, "Ba": 0.03, "Po": 0.4}, "threshold_shift_V": -1.7, "largest_force_left_eV_per_angstrom": 0.349, "dopants": {"Ba": {"effective_coordination_number": 5.77, "oxygen_bond_angstrom": 2.687, "share_of_its_oxygens_on_Si": 0.61, "share_of_its_oxygens_on_Hf": 0.39}, "Po": {"effective_coordination_number": 4.78, "oxygen_bond_angstrom": 2.149, "share_of_its_oxygens_on_Si": 0.67, "share_of_its_oxygens_on_Hf": 0.22}}, "Si_O_Si_bridges": 42, "oxygens_on_one_Si": 12, "O_O_bonds": 0}, "structure_from_the_learned_potentials": {"cell_angstrom": [10.5, 10.5, 30.0], "elements": "O O O O Si Si O Si Si Si Si O O Si O O O O Si O O O Si O O O Si Si O Si Si Si Si O O O O Si O O O Si O Si O O O O Si O O O O O O Si Si O Si O O O O O Si O O O O Si O O Hf O O O O O O O O O O O O O O Hf O Hf O Hf O O Hf O O O O O Hf Hf O Hf O O O O O Hf O Hf Hf Hf O Hf O Hf O Hf O O O O O O Hf Hf Hf O Hf O O O Hf Hf Hf O O O O Hf Hf O O Ba Po Ba O Po O Ba O O Ba O Ba O O O Ba O", "tags": "111001101011111101001001001001000101011101111011100000110100111010100101112111121122211222112212121121212222222112221212121211122212112121121112111111111111111111", "positions_angstrom": [[9.74, 2.64, 12.429], [1.605, 4.92, 11.537], [1.92, 2.742, 10.213], [1.158, 9.436, 7.468], [10.282, 9.322, 8.274], [6.915, 5.852, 12.521], [4.488, 6.466, 15.319], [3.871, 9.848, 6.782], [10.39, 1.383, 13.288], [7.702, 5.45, 6.733], [4.081, 0.106, 9.625], [7.04, 2.358, 12.409], [9.093, 8.365, 14.917], [8.504, 8.402, 13.429], [5.332, 3.892, 15.127], [8.089, 4.742, 12.638], [6.388, 6.367, 6.534], [0.348, 0.213, 12.241], [8.786, 3.986, 9.126], [4.925, 8.612, 6.612], [10.276, 4.442, 9.59], [4.45, 1.598, 9.103], [5.206, 7.167, 7.295], [9.662, 8.394, 12.261], [5.641, 7.363, 8.86], [8.546, 9.056, 5.694], [4.53, 5.155, 14.435], [4.771, 2.083, 7.59], [7.656, 3.997, 5.999], [1.344, 4.187, 10.029], [1.164, 9.407, 5.856], [3.706, 4.853, 8.19], [9.131, 0.048, 6.097], [4.794, 4.943, 9.455], [3.899, 6.18, 7.255], [8.024, 3.438, 10.413], [9.299, 10.493, 7.727], [8.307, 3.271, 11.989], [5.094, 0.669, 12.916], [5.496, 5.337, 13.098], [9.624, 7.906, 7.813], [0.245, 9.304, 11.432], [2.381, 6.832, 13.101], [1.84, 1.29, 15.697], [5.302, 9.835, 10.453], [0.422, 7.996, 5.448], [3.261, 0.317, 11.042], [6.529, 6.275, 11.01], [5.217, 6.414, 10.085], [3.931, 3.467, 7.358], [6.352, 2.299, 7.458], [4.395, 0.877, 6.547], [0.125, 0.099, 5.39], [2.744, 9.601, 5.597], [7.376, 9.546, 13.076], [2.96, 7.746, 11.919], [9.46, 7.758, 6.178], [1.675, 8.526, 11.337], [7.792, 2.586, 6.804], [8.871, 6.288, 5.958], [3.875, 6.968, 10.834], [7.142, 2.752, 17.157], [3.973, 8.791, 12.659], [8.246, 1.367, 5.815], [4.524, 10.095, 11.9], [8.867, 2.793, 8.016], [1.234, 2.186, 16.93], [2.251, 5.004, 8.889], [7.91, 5.144, 8.339], [1.783, 5.282, 13.116], [3.472, 9.816, 8.37], [10.346, 9.482, 9.878], [1.663, 2.361, 19.122], [2.887, 7.743, 18.911], [1.352, 9.414, 24.607], [5.533, 5.907, 20.929], [0.316, 2.39, 20.678], [5.816, 0.914, 15.795], [5.541, 2.43, 20.66], [6.595, 5.916, 24.61], [3.026, 9.398, 20.964], [2.978, 4.109, 18.898], [1.667, 7.664, 22.79], [9.41, 9.419, 24.557], [9.406, 5.923, 24.564], [6.926, 9.236, 17.142], [3.004, 2.377, 20.843], [5.447, 0.666, 24.178], [4.197, 4.173, 22.597], [8.039, 5.919, 23.088], [5.467, 9.399, 20.508], [4.314, 7.612, 20.429], [4.197, 0.666, 22.592], [6.923, 4.168, 22.794], [6.933, 5.887, 19.547], [6.922, 0.667, 22.794], [3.03, 5.904, 20.848], [4.153, 5.926, 24.555], [8.334, 5.936, 21.019], [9.236, 0.923, 14.325], [5.451, 4.168, 24.181], [4.4, 0.698, 20.41], [6.921, 7.668, 22.796], [4.334, 4.16, 20.451], [1.67, 0.666, 22.79], [9.449, 0.668, 22.604], [9.409, 2.417, 24.558], [6.596, 9.418, 24.61], [1.668, 4.17, 22.784], [2.785, 9.415, 23.074], [4.154, 9.419, 24.547], [9.628, 0.662, 20.524], [1.65, 9.433, 19.435], [0.204, 0.666, 24.185], [9.448, 4.17, 22.605], [5.447, 7.667, 24.182], [8.237, 0.658, 19.011], [0.205, 4.167, 24.185], [8.156, 7.547, 18.982], [0.202, 7.665, 24.188], [8.309, 2.434, 20.919], [1.351, 5.912, 24.608], [8.267, 9.392, 20.881], [1.352, 2.42, 24.601], [3.418, 1.517, 15.586], [5.694, 0.775, 18.76], [7.048, 2.466, 19.229], [2.788, 5.918, 23.076], [8.037, 9.418, 23.086], [4.154, 2.418, 24.546], [9.709, 4.182, 20.462], [6.596, 2.417, 24.605], [5.667, 7.43, 18.841], [0.458, 0.57, 18.938], [8.039, 2.417, 23.084], [9.634, 7.723, 20.404], [2.786, 2.419, 23.072], [5.75, 4.275, 18.935], [8.28, 4.283, 19.048], [9.45, 7.664, 22.604], [0.308, 9.43, 20.926], [1.737, 5.823, 18.934], [6.96, 9.38, 19.127], [4.196, 7.666, 22.594], [0.277, 8.148, 18.716], [9.406, 10.362, 16.792], [6.983, 0.903, 13.929], [3.93, 2.919, 11.659], [0.289, 5.992, 20.39], [5.109, 2.579, 16.702], [1.544, 10.206, 15.934], [10.2, 4.08, 16.276], [0.463, 4.02, 18.822], [3.003, 0.555, 18.882], [1.164, 7.626, 15.381], [1.127, 1.845, 14.253], [6.938, 7.034, 16.205], [1.216, 5.925, 17.084], [0.575, 5.254, 14.117], [3.144, 4.525, 13.742], [4.252, 9.655, 16.771], [7.514, 7.074, 13.378]]}, "structure_after_r2SCAN": {"cell_angstrom": [10.5, 10.5, 30.0], "elements": "O O O O Si Si O Si Si Si Si O O Si O O O O Si O O O Si O O O Si Si O Si Si Si Si O O O O Si O O O Si O Si O O O O Si O O O O O O Si Si O Si O O O O O Si O O O O Si O O Hf O O O O O O O O O O O O O O Hf O Hf O Hf O O Hf O O O O O Hf Hf O Hf O O O O O Hf O Hf Hf Hf O Hf O Hf O Hf O O O O O O Hf Hf Hf O Hf O O O Hf Hf Hf O O O O Hf Hf O O Ba Po Ba O Po O Ba O O Ba O Ba O O O Ba O", "tags": "111001101011111101001001001001000101011101111011100000110100111010100101112111121122211222112212121121212222222112221212121211122212112121121112111111111111111111", "positions_angstrom": [[9.59, 2.542, 12.452], [1.637, 4.85, 11.49], [1.887, 2.698, 10.097], [1.158, 9.436, 7.468], [10.282, 9.322, 8.274], [6.774, 5.737, 12.513], [4.653, 5.732, 15.492], [3.871, 9.848, 6.782], [10.131, 1.23, 13.308], [7.702, 5.45, 6.733], [4.035, 0.11, 9.625], [6.885, 2.253, 12.258], [8.784, 8.295, 14.907], [8.178, 8.39, 13.425], [5.2, 3.17, 14.703], [7.965, 4.644, 12.67], [6.388, 6.367, 6.534], [0.131, 0.084, 12.261], [8.786, 3.986, 9.126], [4.925, 8.612, 6.612], [10.27, 4.454, 9.573], [4.45, 1.598, 9.103], [5.206, 7.167, 7.295], [9.337, 8.362, 12.24], [5.641, 7.363, 8.86], [8.546, 9.056, 5.694], [4.538, 4.627, 14.37], [4.771, 2.083, 7.59], [7.656, 3.997, 5.999], [1.332, 4.155, 9.983], [1.164, 9.407, 5.856], [3.706, 4.853, 8.19], [9.131, 0.048, 6.097], [4.783, 4.948, 9.444], [3.899, 6.18, 7.255], [8.007, 3.454, 10.398], [9.299, 10.493, 7.727], [8.167, 3.174, 11.973], [4.816, 0.708, 12.873], [5.367, 5.12, 13.004], [9.624, 7.906, 7.813], [0.044, 9.172, 11.47], [2.441, 6.654, 13.167], [1.42, 0.86, 15.771], [5.214, 9.844, 10.504], [0.422, 7.996, 5.448], [3.093, 0.248, 10.964], [6.45, 6.244, 11.016], [5.158, 6.43, 10.082], [3.931, 3.467, 7.358], [6.352, 2.299, 7.458], [4.395, 0.877, 6.547], [0.125, 0.099, 5.39], [2.744, 9.601, 5.597], [7.052, 9.543, 13.164], [2.84, 7.644, 11.964], [9.46, 7.758, 6.178], [1.441, 8.321, 11.51], [7.792, 2.586, 6.804], [8.871, 6.288, 5.958], [3.792, 6.972, 10.818], [6.774, 2.227, 17.119], [3.798, 8.767, 12.664], [8.246, 1.367, 5.815], [4.327, 10.07, 11.892], [8.867, 2.793, 8.016], [0.796, 1.814, 16.946], [2.251, 5.004, 8.889], [7.91, 5.144, 8.339], [1.78, 5.123, 13.092], [3.472, 9.816, 8.37], [10.308, 9.402, 9.888], [1.064, 1.984, 19.081], [2.402, 7.386, 18.828], [0.741, 8.994, 24.573], [4.924, 5.48, 20.888], [-0.292, 1.968, 20.613], [5.479, 0.417, 15.643], [4.961, 2.009, 20.675], [5.983, 5.495, 24.576], [2.432, 8.969, 20.922], [2.364, 3.728, 18.88], [1.055, 7.243, 22.756], [8.798, 8.998, 24.523], [8.795, 5.503, 24.53], [6.477, 8.834, 17.174], [2.398, 1.992, 20.8], [4.836, 0.246, 24.144], [3.585, 3.753, 22.563], [7.427, 5.499, 23.054], [4.854, 9.12, 20.265], [3.72, 7.224, 20.392], [3.585, 0.246, 22.558], [6.311, 3.748, 22.76], [6.336, 5.432, 19.527], [6.31, 0.247, 22.76], [2.43, 5.539, 20.774], [3.541, 5.506, 24.521], [7.727, 5.511, 20.988], [8.906, 0.84, 14.276], [4.839, 3.747, 24.148], [3.77, 0.367, 20.343], [6.309, 7.248, 22.762], [3.725, 3.756, 20.418], [1.058, 0.246, 22.756], [8.838, 0.247, 22.57], [8.797, 1.997, 24.525], [5.984, 8.998, 24.576], [1.056, 3.75, 22.75], [2.173, 8.995, 23.04], [3.542, 8.998, 24.513], [9.01, 0.237, 20.495], [1.055, 9.018, 19.394], [-0.407, 0.245, 24.151], [8.837, 3.75, 22.571], [4.835, 7.247, 24.148], [7.506, 0.201, 19.084], [-0.407, 3.746, 24.152], [7.667, 7.048, 18.937], [-0.409, 7.244, 24.154], [7.715, 2.023, 20.893], [0.74, 5.492, 24.574], [7.696, 8.891, 20.868], [0.74, 1.999, 24.567], [3.012, 0.917, 15.769], [4.894, 0.753, 18.459], [6.465, 2.089, 19.224], [2.176, 5.497, 23.043], [7.425, 8.997, 23.052], [3.543, 1.998, 24.512], [9.114, 3.753, 20.433], [5.984, 1.997, 24.572], [5.168, 7.038, 18.874], [-0.207, 0.132, 18.874], [7.428, 1.997, 23.05], [9.102, 7.243, 20.439], [2.174, 1.999, 23.038], [5.159, 3.824, 18.908], [7.672, 3.858, 19.035], [8.838, 7.244, 22.57], [-0.286, 9.015, 20.882], [1.112, 5.473, 18.912], [6.498, 8.778, 19.145], [3.585, 7.246, 22.56], [-0.167, 7.52, 18.792], [8.698, 10.357, 16.727], [6.636, 0.94, 13.93], [3.956, 2.909, 11.529], [-0.276, 5.513, 20.466], [4.766, 2.082, 16.6], [0.945, 9.839, 15.997], [9.982, 3.741, 16.008], [-0.145, 3.658, 18.745], [2.345, 0.162, 18.879], [0.737, 7.386, 15.327], [0.861, 1.565, 14.333], [6.922, 6.688, 16.227], [0.745, 5.588, 17.0], [0.496, 5.086, 13.992], [3.049, 4.249, 13.707], [3.866, 9.184, 16.832], [7.265, 6.996, 13.382]]}, "run_times": ["melt and quench of 2 cells with the learned potential PET-MAD, 64 runs (162 atoms): 1,970 to 12,846 s each on 4 vCPUs (AMD EPYC, Intel Xeon).", "r²SCAN relaxation, 128 runs (162 atoms): 371 to 2,532 s each on 16 vCPUs (AMD EPYC, Intel Xeon).", "HSE06 single point, 4 runs (162 atoms): 584 to 1,464 s each on 16 vCPUs (AMD EPYC, Intel Xeon)."]}